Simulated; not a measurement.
{"material": "amorphous Zr₅₃Hf₄₇ oxide", "family": "amorphous high-κ oxides", "design": {"base": "Zr", "second": "Hf", "second_percent": 47, "third": null, "third_percent": 0, "fourth": null, "fourth_percent": 0, "nitrogen": 0}, "nominal_atomic_percent": {"Hf": 15.67, "O": 66.67, "Zr": 17.67}, "method": "One cell of this glass, which learned potentials quenched from the melt and DFT then relaxed. One cell's values scatter about the glass's. Springs kept the hot anions from pairing. So fast a quench leaves more disorder than a real glass has, and the composition may really crystallise or unmix. VASP then calculated the cells in r²SCAN+rVV10 at one k-point, without spin. A cell counts as relaxed if no force is over 0.15 eV/Å. A learned potential proposes how the ions follow a strain or a field, and directions in which it slides are pinned. That can leave one cell's modulus a fifth too high. The moduli are Voigt's averages, an upper bound. Neighbours are counted within 1.32 times the cation's usual distance to its three nearest anions, and their means are over the cations. The mean bond length averages each kind of bond's median. The formation energy is from the elements' crystals and molecules, whose runs had their own cutoff and k-meshes, with no correction. The electrons' responses are plain r²SCAN's. The spectrum is of independent electrons on a finer mesh, with the empty bands raised by HSE06's shift. Tauc's line is fitted where α is 30,000 to 200,000 per cm, and no gap is given where it ends well below the cells' lowest transitions. The index is at 633 nm, from ε∞ in a finite field, with that spectrum's dispersion.", "check_against_measurements": {"summary": "Against measurements on dense films and bulk glasses of oxides and oxynitrides, this method's mean error, and its root-mean-square error in a change, were: density 1% low and 5% (45 cases); Young's modulus 18% low and 21% (29 cases); index 1% high and 3% (34 cases); dielectric constant κ 3% low and 37% (76 cases); Tauc gap 13% low and 23% (31 cases, and 1 with no value). Over amorphous materials of all sorts, they were 1% high and 2% for 50 bond lengths, and 1% high and 13% for 53 coordination numbers. No formation energy or thermal conductivity was compared.", "properties": {"density": {"bar": "met", "least_change_taken_as_resolved": "12%"}, "Young's modulus": {"bar": "missed, with an error in a change of 21% (23% among films), against a bar of 11% and 64% for predicting no change", "least_change_taken_as_resolved": "26%"}, "refractive index": {"bar": "missed, with an error in a change of 4.1% among films, against a bar of 3.5% and 19% for predicting no change", "least_change_taken_as_resolved": "7%"}, "dielectric constant κ": {"bar": "missed, with an error in a change of 37% (45% among films), against a bar of 15% and 90% for predicting no change", "least_change_taken_as_resolved": "57%"}, "Tauc gap": {"bar": "missed, with an error in a change of 23%, against a bar of 9% and 39% for predicting no change", "least_change_taken_as_resolved": "26%"}, "mean bond length": {"bar": "missed, with an error in a change of 2.7% among films, against a bar of 2% and 22% for predicting no change", "least_change_taken_as_resolved": "4%"}, "mean coordination number": {"bar": "missed, with an error in a change of 13% (15% among films), against a bar of 10% and 69% for predicting no change", "least_change_taken_as_resolved": "17%"}}}, "known_limit": "In the comparison with measurements, five of nine films with much La or Zr had a calculated κ of 1.6 to 1.8 times the measured one, though two of LaLuO₃ had a third too little. So a rise in κ that comes from adding either may not be real.", "atoms_in_the_cell": {"Hf": 16, "O": 68, "Zr": 18}, "density_g_per_cm3": 7.131, "youngs_modulus_gpa": 145.295, "mean_coordination": 6.382, "mean_bond_length_angstrom": 2.124, "formation_energy_ev_per_atom": -3.677, "static_dielectric_constant": 19.941, "refractive_index": 2.115, "tauc_gap_ev": 5.321, "bulk_modulus_gpa": 133.174, "shear_modulus_gpa": 55.113, "electronic_dielectric_constant": 4.33, "hse06_gap_between_levels_at_gamma_ev": 4.9, "failures": [], "structure_from_the_learned_potential": {"cubic_cell_side_angstrom": 10.941, "positions_angstrom": {"Hf": [[10.544, 8.385, 4.167], [0.222, 0.063, 2.187], [8.988, 8.403, 0.194], [3.998, 8.719, 4.415], [2.85, 5.286, 7.531], [9.6, 0.236, 5.367], [7.55, 5.459, 7.326], [7.36, 3.145, 3.587], [5.689, 8.763, 1.687], [3.492, 0.79, 0.16], [3.063, 4.515, 10.697], [10.302, 3.45, 5.346], [2.05, 0.554, 5.085], [10.8, 5.121, 8.049], [6.539, 9.938, 9.548], [1.708, 2.273, 8.514]], "O": [[7.65, 7.417, 6.784], [2.303, 6.366, 0.323], [7.196, 4.537, 1.88], [1.036, 9.179, 2.6], [5.436, 7.956, 5.441], [8.415, 2.645, 10.871], [9.715, 4.133, 9.573], [8.991, 0.546, 7.321], [1.571, 3.633, 1.005], [3.222, 9.893, 6.086], [3.246, 3.36, 7.461], [9.296, 4.729, 6.631], [6.131, 4.542, 6.404], [4.825, 0.098, 9.713], [6.041, 1.92, 4.769], [3.402, 2.235, 4.493], [3.476, 10.624, 3.776], [9.703, 10.312, 3.458], [1.035, 4.873, 6.314], [0.017, 7.492, 6.06], [2.282, 1.083, 6.987], [2.503, 7.573, 5.17], [8.669, 2.146, 4.98], [3.122, 4.945, 3.092], [6.963, 5.199, 9.176], [2.254, 8.943, 0.028], [7.408, 9.671, 0.813], [6.984, 1.537, 2.301], [10.897, 8.145, 10.557], [9.847, 7.757, 1.952], [4.144, 7.654, 2.592], [4.951, 1.53, 6.992], [5.286, 8.381, 10.566], [5.618, 4.169, 3.869], [5.876, 9.662, 3.506], [7.762, 0.551, 9.842], [4.726, 4.873, 0.758], [8.063, 6.668, 0.416], [3.902, 5.763, 9.198], [1.603, 0.369, 0.725], [9.488, 6.525, 8.491], [8.291, 8.864, 9.24], [3.605, 5.216, 5.695], [3.906, 2.011, 1.833], [3.287, 8.81, 8.322], [0.794, 3.909, 3.94], [6.634, 7.054, 2.552], [9.963, 1.763, 1.736], [7.576, 2.701, 7.737], [0.247, 9.451, 8.16], [1.518, 4.345, 9.127], [7.483, 10.69, 5.218], [2.35, 0.298, 9.253], [0.692, 9.937, 5.276], [0.074, 1.652, 9.819], [4.796, 10.611, 1.373], [3.211, 2.556, 10.093], [10.807, 2.907, 7.548], [6.124, 10.262, 7.625], [9.984, 10.391, 0.458], [9.24, 9.194, 5.802], [1.386, 1.259, 3.209], [0.671, 6.725, 3.286], [1.552, 6.794, 8.074], [8.9, 4.486, 3.917], [8.678, 7.446, 4.127], [0.19, 1.569, 5.37], [9.77, 4.862, 1.181]], "Zr": [[10.593, 3.226, 0.425], [4.998, 0.825, 3.15], [3.473, 7.682, 9.93], [9.434, 8.28, 7.603], [4.656, 3.345, 5.814], [7.936, 4.733, 10.768], [2.341, 3.029, 2.852], [5.133, 5.569, 2.525], [8.273, 0.828, 0.872], [1.851, 5.667, 4.544], [8.6, 6.075, 2.559], [1.639, 8.528, 6.848], [1.008, 7.599, 1.33], [6.909, 1.097, 6.605], [3.924, 10.877, 7.807], [9.125, 2.063, 8.716], [0.763, 10.123, 10.077], [7.259, 8.644, 5.056]]}}, "structure_relaxed_by_dft": {"cubic_cell_side_angstrom": 10.916, "positions_angstrom": {"Hf": [[10.517, 8.368, 4.157], [0.22, 0.07, 2.184], [8.975, 8.382, 0.202], [3.963, 8.695, 4.384], [2.836, 5.284, 7.504], [9.572, 0.234, 5.358], [7.543, 5.436, 7.323], [7.34, 3.14, 3.59], [5.679, 8.733, 1.677], [3.487, 0.763, 0.152], [3.064, 4.502, 10.655], [10.292, 3.44, 5.349], [2.044, 0.557, 5.072], [10.774, 5.126, 8.035], [6.528, 9.898, 9.513], [1.709, 2.266, 8.493]], "O": [[7.622, 7.395, 6.771], [2.3, 6.349, 0.316], [7.18, 4.522, 1.895], [1.041, 9.168, 2.614], [5.39, 7.936, 5.433], [8.402, 2.637, 10.852], [9.699, 4.117, 9.56], [8.967, 0.531, 7.317], [1.575, 3.616, 0.994], [3.212, 9.87, 6.055], [3.245, 3.365, 7.446], [9.29, 4.737, 6.614], [6.148, 4.523, 6.356], [4.826, 0.098, 9.679], [6.032, 1.924, 4.767], [3.405, 2.216, 4.478], [3.449, 10.596, 3.748], [9.677, 10.29, 3.448], [1.037, 4.865, 6.296], [10.905, 7.474, 6.07], [2.296, 1.092, 6.97], [2.464, 7.557, 5.146], [8.642, 2.14, 4.997], [3.116, 4.935, 3.064], [6.924, 5.171, 9.164], [2.271, 8.951, 0.031], [7.392, 9.645, 0.814], [6.965, 1.537, 2.311], [10.888, 8.147, 10.537], [9.831, 7.752, 1.956], [4.116, 7.633, 2.559], [4.952, 1.538, 6.986], [5.284, 8.361, 10.533], [5.588, 4.148, 3.853], [5.841, 9.637, 3.499], [7.724, 0.556, 9.825], [4.732, 4.853, 0.738], [8.041, 6.651, 0.426], [3.893, 5.752, 9.167], [1.592, 0.379, 0.727], [9.436, 6.505, 8.493], [8.285, 8.856, 9.228], [3.601, 5.215, 5.669], [3.897, 1.992, 1.817], [3.278, 8.771, 8.279], [0.803, 3.889, 3.931], [6.623, 7.046, 2.55], [9.933, 1.764, 1.742], [7.584, 2.718, 7.712], [0.239, 9.443, 8.133], [1.521, 4.335, 9.101], [7.456, 10.673, 5.189], [2.357, 0.287, 9.225], [0.682, 9.913, 5.273], [0.082, 1.612, 9.79], [4.789, 10.574, 1.365], [3.198, 2.539, 10.067], [10.788, 2.907, 7.527], [6.11, 10.222, 7.591], [9.948, 10.374, 0.47], [9.201, 9.173, 5.779], [1.381, 1.261, 3.207], [0.656, 6.704, 3.28], [1.52, 6.771, 8.071], [8.892, 4.466, 3.918], [8.656, 7.423, 4.127], [0.194, 1.563, 5.359], [9.764, 4.857, 1.195]], "Zr": [[10.569, 3.224, 0.424], [4.99, 0.815, 3.147], [3.462, 7.663, 9.905], [9.4, 8.262, 7.577], [4.646, 3.341, 5.8], [7.902, 4.722, 10.757], [2.347, 3.014, 2.829], [5.126, 5.55, 2.509], [8.241, 0.817, 0.881], [1.85, 5.641, 4.518], [8.599, 6.059, 2.566], [1.625, 8.517, 6.833], [1.027, 7.593, 1.333], [6.907, 1.108, 6.586], [3.936, 10.849, 7.775], [9.104, 2.047, 8.71], [0.749, 10.132, 10.043], [7.217, 8.623, 5.044]]}}, "run_times": ["melt and quench on the learned potential PET-MAD-S 1.6 (with VASP's single points, to correct its pressure), 6 runs (102 atoms): 5,596 to 9,571 s each on 4 vCPUs (AMD EPYC).", "r²SCAN+rVV10 relaxation in VASP, 6 runs (102 atoms): 325 to 470 s each on 16 vCPUs (AMD EPYC, Intel Xeon).", "r²SCAN response to a field in VASP, 4 runs (102 atoms): 915 to 2,223 s each on 16 vCPUs (AMD EPYC, Intel Xeon).", "r²SCAN+rVV10 force constants in VASP, 4 runs (102 atoms): 499 to 1,053 s each on 16 vCPUs (AMD EPYC, Intel Xeon).", "r²SCAN+rVV10 elastic constants in VASP, 6 runs (102 atoms): 938 to 2,240 s each on 16 vCPUs (AMD EPYC, Intel Xeon).", "HSE06 levels in VASP, 4 runs (102 atoms): 191 to 366 s each on 16 vCPUs (AMD EPYC, Intel Xeon).", "r²SCAN optical spectrum in VASP, 4 runs (102 atoms): 619 to 1,322 s each on 16 vCPUs (AMD EPYC, Intel Xeon)."]}